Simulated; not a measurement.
{"formula": "PtAuSe4", "space_group": "C2/m", "property": "plasma frequency and Fermi velocity", "method": {"name": "r²SCAN+rVV10", "program": "The DFT code and BoltzTraP2 26.3.1", "known_error": "In our tests on 28 metals, its plasma frequencies missed the measured ones by 13% in the median and were mostly too high, most of all in the magnets Fe and FeSn, at 1.7 and 2.6 times the measured."}, "notes": ["BoltzTraP2 interpolated the bands from 481 irreducible k-points. The sums over the Fermi surface are at 300 K, without spin–orbit coupling. The plasma frequency is Drude's, unscreened. All electrons are taken to have one mean free path λ, which isn't calculated. Correlations that make electrons heavier are left out."], "values": {"plasma_frequency_eV": 4.78, "rms_fermi_velocity_1e5_m_per_s": 7.54, "resistivity_times_mean_free_path_1e-16_ohm_m2": 17.1, "lowest_plasma_frequency_eV": 2.53, "highest_plasma_frequency_eV": 5.85, "resistivity_times_mean_free_path_along_best_axis_1e-16_ohm_m2": 12.0, "resistivity_times_mean_free_path_along_worst_axis_1e-16_ohm_m2": 47.7}, "structure": {"cell": {"a": 11.764, "b": 3.79, "c": 6.665, "beta": 123.72}, "sites": [["Pt", "2a", 0, 0, 0], ["Au", "2d", 0, 0.5, 0.5], ["Se", "4i", 0.1488, 0, 0.837], ["Se", "4i", 0.3737, 0, 0.7094]], "relaxed_in": "r²SCAN+rVV10", "starting_structure": "a calculated one from the Alexandria database"}, "ground_state": {"method": "r²SCAN+rVV10", "program": "dft", "energy_above_hull_meV_per_atom": 47, "magnetic_order": "none"}, "notes_on_the_results": {"notes": ["The plasma frequency is 5.85 eV at 21° from the normal to the ab plane, 5.29 along b and 2.53 along [10−1], with a root mean square of 4.78. On their own k-mesh, these sums have 0.32 states per eV and atom at the Fermi level.", "The resistivity times λ is 12.0 × 10⁻¹⁶ Ω m² at 21° from the normal to the ab plane, 14.0 along b and 47.7 along [10−1], with a harmonic mean of 17.1."]}, "run_times": {"this_property": ["r²SCAN+rVV10 single point with band energies, 3 runs (6 atoms, 384 k-points): from 8 s (bands at 164 k-points) to 12 s (bands at 320 k-points) on 16 vCPUs (AMD EPYC), summing to 31 s.", "BoltzTraP2, band interpolation and Boltzmann transport, 2 runs (6 atoms, 4 bands): 7 s (164 irreducible k-points) and 7 s (481 irreducible k-points) on 4 vCPUs (AMD EPYC).", "Together these used 9.2 vCPU-minutes."]}}